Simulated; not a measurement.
{"formula": "Zr2Co2Ag", "space_group": "P4/mbm", "property": "magnetic ground state among collinear orders", "method": {"name": "r²SCAN", "program": "dft", "known_error": "On metals of V to Ni other than oxides and halides in our tests, it told rightly whether a magnet has a net moment or is an antiferromagnet in 82 of 96, made strong magnets' net moments 14% too large on average, and gave moments to 13 of 22 that have no magnetic order. Its competing phases and elements may have used any of our builds. Put on one zero, their energies agreed within 0.13 meV per atom in nine of ten, but about one magnetic run in fifty ended in another state."}, "notes": ["The moments are spins alone, and a site's is that within a sphere whose radius is about 0.4 of its atom's shortest bond.", "r²SCAN puts the magnetic metals Cr, Fe and Co too low in energy beside many of their compounds, so one that has been made can seem unstable, most of all where that element is among its competing phases.", "Plain r²SCAN's moments in the antiferromagnetic metals that we tested were about right where the measured ones are large, but 1 to 2 μB too high where those are about 2 μB or less. Plain r²SCAN also gives moments, small or large, to many metals that have no magnetic order."], "caution": "Some of these results are doubtful; see the notes after them.", "values": {"magnetic_order": "antiferromagnetic", "kind_of_order_is_decided_in_this_method": true, "net_moment_μB_per_formula_unit": 0.0, "site_moments_μB": {"Zr": [0.04, -0.04], "Co": [1.31, -1.31]}, "list_of_orders": [{"order": "the ground state's order (spins opposed in none of the Co–Co pairs at 2.39 Å, none at 3.30 Å and all at 4.01 Å)", "energy_meV_per_magnetic_atom": -15.2}, {"order": "parallel spins", "energy_meV_per_magnetic_atom": 0}, {"order": "spins opposed in none of the Co–Co pairs at 2.39 Å, none at 3.30 Å and half at 4.01 Å", "energy_meV_per_magnetic_atom": 11.8}, {"order": "spins opposed in none of the Co–Co pairs at 2.39 Å, all at 3.30 Å and none at 4.01 Å", "energy_meV_per_magnetic_atom": 34}, {"order": "spins opposed in all of the Co–Co pairs at 2.39 Å, none at 3.30 Å and half at 4.01 Å", "energy_meV_per_magnetic_atom": 112}]}, "structure": {"cell": {"a": 7.129, "c": 3.283}, "sites": [["Zr", "4g", 0.1751, 0.6751, 0], ["Co", "4h", 0.3808, 0.8808, 0.5], ["Ag", "2b", 0, 0, 0.5]], "relaxed_in": "r²SCAN", "starting_structure": "a calculated one from the Alexandria database"}, "ground_state": {"method": "r²SCAN", "program": "dft", "energy_above_hull_meV_per_atom": 94}, "notes_on_the_results": {"notes": ["By their coarse meshes of k-points, the list's energies can be several meV off.", "Spins are parallel out to 3.28 Å, and opposed in all of the Co–Co pairs at 4.02 Å and in none at 4.07 Å. The spins form (100) layers 1.7 to 1.9 Å apart, two up and two down.", "This is the lowest state found from 12 collinear starts. The list's distances and energies, per Co, are from rougher runs with fewer k-points, on the structure relaxed from parallel spins. With the two compared states relaxed and with the full k-points, this state lies 17.4 meV per Co below parallel spins. The list leaves out further states, from +44 up."]}}